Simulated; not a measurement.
{"formula": "Ba4ZrSe6", "space_group": "R-3c", "property": "lattice thermal conductivity", "of": {"temperature_K": 600}, "method": {"name": "the phonons' Boltzmann equation with three-phonon, four-phonon and isotope scattering, and wave-like tunnelling between branches, on forces from r²SCAN+rVV10", "program": "The DFT code, phono3py 4.13 and FourPhonon 1.3, with our own scripts for the force constants", "known_error": "In our test of r²SCAN near 300 K on 7 crystals with such strongly damped phonons, it was typically a factor of 1.4 from the measured value, and mostly too low."}, "notes": ["The crystal is taken as perfectly ordered, and any mixing of its elements on one kind of site, as in a solid solution, would usually lower the conductivity, and greatly if their masses differ widely.", "The conductivity is a mean over directions, for the perfect lattice as it is at 0 K, whether or not that survives to this temperature.", "The force constants were fitted to the forces in 64 randomly displaced supercells, with Born charges found by perturbation theory with r²SCAN.", "The strongest bonds set the cubic forces' share, which says little of a loosely held atom.", "The carriers' medians are weighted by the heat that each mode carries, and that of the free path needn't be the product of the other two. These medians follow whichever modes still carry the heat, so more scattering can raise them.", "Branches are counted from the lowest at each wavevector.", "The phonons' mesh has 375 wavevectors, and a listed mode's share of the heat is that of all its equivalent wavevectors together. The modes nearest Γ also stand for the longer waves that the mesh misses, so their shares, and those of the lowest frequencies, depend on the mesh.", "Tunnelling between branches is in the conductivity, and is left out of the shares of the heat and of the medians.", "An element's sites are numbered in the order in which the structure lists them.", "Wavevectors q are in the reciprocal axes of the conventional cell.", "The remaining notes are on the crystal's structure and ground state.", "The gap in r²SCAN+rVV10 is typically 20 to 30% too narrow, by our tests."], "caution": "Some of these results are doubtful; see the notes after them.", "structure": {"cell": {"a": 12.453, "c": 15.517}, "sites": [["Ba", "6a", 0, 0, 0.25], ["Ba", "18e", 0.3748, 0, 0.25], ["Zr", "6b", 0, 0, 0], ["Se", "36f", 0.0282, 0.1907, 0.3985]], "relaxed_in": "r²SCAN+rVV10", "starting_structure": "a guess, made by putting other elements into another crystal's structure, and relaxing or resizing it with learned potentials"}, "values": {"conductivity_W_per_m_K": 0.71, "conductivity_by_axis_W_per_m_K": {"a": 0.64, "b": 0.64, "c": 0.84}, "isotopically_pure_conductivity_W_per_m_K": 0.71, "conductivity_in_100_nm_grains_W_per_m_K": 0.64, "conductivity_by_axis_within_one_100_nm_grain_W_per_m_K": {"a": 0.58, "b": 0.58, "c": 0.75}, "frequency_below_which_heat_is_carried_in_100_nm_grains_cm-1": {"50%": 40, "90%": 122}, "percent_of_heat_by_the_lowest_three_branches_in_100_nm_grains": 53, "lattice_thermal_diffusivity_mm2_per_s": 0.55, "isochoric_heat_capacity_MJ_per_m3_K": 1.3, "heat_carriers": {"median_free_path_nm": 9.7, "median_speed_km_per_s": 1.9, "median_lifetime_ps": 4.3, "percent_of_heat_capacity_that_carries_half_the_heat": 0.88}, "frequency_below_which_heat_is_carried_cm-1": {"50%": 36, "90%": 112}, "percent_of_heat_by_frequency_cm-1": {"0 to 20": 19, "20 to 40": 37, "40 to 60": 21, "60 to 80": 7, "80 to 100": 4, "100 to 120": 3, "120 to 140": 2, "140 to 160": 2, "160 to 180": 2, "over 180": 3}, "percent_of_heat_by_branch": {"1": 18, "2": 21, "3": 19, "4": 10, "5": 6, "6": 1, "7 to 66": 25}, "modes_that_carry_the_most_heat": [{"branch": 3, "at": "q = (1/5, 0, 0)", "equivalent_wavevectors": 6, "frequency_cm-1": 22, "speed_km_per_s": 3.5, "lifetime_ps": 13, "percent_of_heat": 6.2}, {"branch": 3, "at": "q = (1/5, 0, 1/5)", "equivalent_wavevectors": 6, "frequency_cm-1": 29, "speed_km_per_s": 3.7, "lifetime_ps": 8.7, "percent_of_heat": 3.6}, {"branch": 3, "at": "q = (0, 0, 1/5)", "equivalent_wavevectors": 2, "frequency_cm-1": 18, "speed_km_per_s": 4.1, "lifetime_ps": 21, "percent_of_heat": 3.1}, {"branch": 2, "at": "q = (1/5, 0, 0)", "equivalent_wavevectors": 6, "frequency_cm-1": 14, "speed_km_per_s": 2.2, "lifetime_ps": 16, "percent_of_heat": 3.1}, {"branch": 3, "at": "q = (0, 1/5, 1/5)", "equivalent_wavevectors": 6, "frequency_cm-1": 28, "speed_km_per_s": 3.7, "lifetime_ps": 7.1, "percent_of_heat": 3.0}, {"branch": 1, "at": "q = (1/5, 0, 0)", "equivalent_wavevectors": 6, "frequency_cm-1": 12, "speed_km_per_s": 1.9, "lifetime_ps": 18, "percent_of_heat": 2.6}, {"branch": 4, "at": "q = (1/5, 1/5, 1/5)", "equivalent_wavevectors": 12, "frequency_cm-1": 41, "speed_km_per_s": 3.2, "lifetime_ps": 4.3, "percent_of_heat": 2.2}, {"branch": 2, "at": "q = (0, 1/5, 1/5)", "equivalent_wavevectors": 6, "frequency_cm-1": 17, "speed_km_per_s": 2.1, "lifetime_ps": 15, "percent_of_heat": 2.1}], "heat_capacity_weighted_anharmonic_linewidth_percent_of_frequency": 4.4, "cubic_forces_at_classical_thermal_displacements_percent_of_harmonic": 26, "four_phonon_percent_of_heat_carrying_phonons_scattering": 10, "tunnelling_percent_of_conductivity": 30}, "ground_state": {"method": "r²SCAN+rVV10", "program": "dft", "energy_above_hull_meV_per_atom": 0, "magnetic_order": "none"}, "notes_on_the_results": {"notes": ["The conductivity would be 9% higher without four-phonon scattering, and unchanged in the relaxation-time approximation.", "Our own correction for the longest sound waves, which phono3py's mesh samples poorly, gives 9% of the conductivity.", "The grains' walls are taken to scatter every phonon. The conductivity in grains includes 0.22 W/(m K) of tunnelling, which was calculated again with the walls' scattering added to the modes' widths. The values by axis within one grain include tunnelling.", "Tunnelling isn't calculated again for the mean values without four-phonon scattering and with one isotope of each element, but is held at 0.22 W/(m K).", "By the fitted force constants, the lowest optical mode at Γ is 37 cm⁻¹, with 66% of its kinetic energy on Ba (45% on Ba1 and 21% on Ba2) and 34% on Se; and the lowest mode of the waves that double the cell, at q = (1/2, 0, 1/2), is 35 cm⁻¹, moving the atoms mostly perpendicular to c, with 58% of its kinetic energy on Ba (33% on Ba2 and 25% on Ba1) and 37% on Se. Under 40 cm⁻¹ the fit can be off by tens of cm⁻¹, and can hide a weak instability. A mode can be low because its atoms are heavy, so these shares needn't show which atom is held most loosely.", "At 600 K its phonons are strongly damped. Heat then also shifts their frequencies, which is left out, and can change the value by a third or more.", "A separate calculation of its harmonic spectrum, by frozen waves, found no imaginary mode at its own wavevectors."]}, "run_times": {"this_property": ["Drawing of randomly displaced supercells: 2 s on 4 vCPUs (AMD EPYC).", "r²SCAN+rVV10 single point, 68 runs: from 14 s (66 atoms, 4 k-points) to 83 s (110 atoms, 2×2×2 k-mesh) on 16 vCPUs, summing to 39 min.", "r²SCAN DFPT permittivity and Born charges with their ground state (22 atoms, 3×3×3 k-mesh, further k-points of its own for the field's response): 30 s on 16 vCPUs (AMD EPYC).", "phono3py and FourPhonon, phonon Boltzmann transport with three-phonon scattering and randomly sampled four-phonon processes, after a fit of force constants to given forces (22 atoms, 375 three-phonon q-points): 5.5 min on 16 vCPUs (AMD EPYC).", "Together these used 12 vCPU-hours."]}}